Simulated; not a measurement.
{"formula": "LaYSc3", "space_group": "C2/m", "property": "Bader charges", "method": {"name": "r²SCAN, with Bader's analysis of the density", "program": "our DFT code", "known_error": "In our tests on over 100 crystals, our DFT code's and VASP's mean charges of an element differed by 0.01 e in the median, and by about 0.3 e at most, in perchlorates, where our DFT code's match a calculation with all the electrons."}, "notes": ["Sites are numbered by element in the order of the structure's list, and are given only where an element's atoms differ by 0.05 e or more.", "A Bader charge is not an oxidation state: in a salt it's usually smaller, and in an alloy it also counts how the atoms share the space.", "Our own script averages the atoms' charges, and gives any maximum of the density on a bond between two like atoms of a non-metal or metalloid to those atoms.", "Electrons between the atoms, as in an electride, count as an atom's unless the density has a maximum there."], "caution": "The crystal's structure or ground state is in some doubt; see the notes after the results.", "structure": {"cell": {"a": 16.145, "b": 5.424, "c": 6.666, "beta": 82.11}, "sites": [["La", "4i", 0.1172, 0, 0.0631], ["Y", "4i", 0.2998, 0, 0.6361], ["Sc", "4i", 0.0909, 0, 0.5693], ["Sc", "4i", 0.315, 0, 0.1508], ["Sc", "4i", 0.4998, 0, 0.2599]], "relaxed_in": "r²SCAN", "starting_structure": "a calculated one from the Alexandria database"}, "values": {"mean_charges_e": {"La": 0.13, "Y": 0.86, "Sc": -0.33}, "charges_of_unlike_sites_e": {"Sc1": 0.09, "Sc2": -1.22, "Sc3": 0.14}, "mean_basin_volumes_Å3": {"La": 33.1, "Y": 23.6, "Sc": 29.3}}, "ground_state": {"method": "r²SCAN", "program": "our DFT code", "energy_above_hull_meV_per_atom": 103, "magnetic_order": "ferromagnetic", "kind_of_order_is_decided_in_this_method": false}, "notes_on_the_results": {"notes": ["The remaining notes are on the crystal's structure and ground state.", "The crystal's relaxation moved far from the starting structure.", "The magnetic order is undecided, since the lowest states are too close to rank with confidence. DFT often gives a metal weak moments that the real one lacks, so this one's may not be real."]}, "run_times": {"this_property": ["Our DFT code, r²SCAN single point with Bader charges, 2 runs (10 atoms, 324 k-points, spin-polarised): 87 s to 1.7 min each on 16 vCPUs (AMD EPYC)."]}}